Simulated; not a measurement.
{"formula": "Rb3(B12H12)Cl", "space_group": "R-3m", "property": "elastic stiffness", "method": {"name": "r²SCAN, from the stresses under strains of about 1% with the atoms relaxed, at 0 K", "program": "dft", "known_error": "In our tests of r²SCAN on semiconductors and insulators without moments, the bulk modulus was typically 6% from the measured one (167 crystals), and the shear modulus 4%, mostly too high (57)."}, "notes": ["The constants are the independent ones, in Voigt's notation, with x along a and y in the plane of a and b.", "The first three moduli are a polycrystal's, as Hill's means of Reuss's and Voigt's bounds, and they give the sound speeds and the Debye temperature. The hydrostatic bulk modulus is a single crystal's, in the limit of zero pressure. The minimum conductivity is Cahill's estimate of what vibrations alone would carry in the same solid fully disordered, at high temperature, and isn't the crystal's.", "An elastically stable crystal can still have unstable vibrations.", "The remaining notes are on the crystal's structure and ground state.", "The gap in r²SCAN is typically 20 to 30% too narrow, by our tests."], "values": {"bulk_modulus_GPa": 17.6, "shear_modulus_GPa": 11.6, "young_modulus_GPa": 28.6, "poisson_ratio": 0.23, "elastically_stable": true, "elastic_constants_GPa": {"C11": 32.1, "C12": 11.6, "C13": 10.8, "C33": 28.4, "C44": 14.7, "C14": 0.7}, "density_g_per_cm3": 2.17, "hydrostatic_bulk_modulus_GPa": 17.6, "bulk_modulus_bounds_GPa": [17.6, 17.6], "shear_modulus_bounds_GPa": [11.4, 11.9], "universal_anisotropy_index": 0.22, "bulk_over_shear_modulus": 1.52, "young_moduli_along_x_y_z_GPa": [25.9, 25.9, 23.1], "linear_compressibilities_along_x_y_z_per_TPa": [17.5, 17.5, 21.9], "longitudinal_sound_speed_km_per_s": 3.91, "transverse_sound_speed_km_per_s": 2.32, "mean_sound_speed_km_per_s": 2.56, "debye_temperature_K": 335, "minimum_lattice_thermal_conductivity_W_per_m_K": 0.91}, "structure": {"cell": {"a": 10.07, "c": 11.329}, "sites": [["Rb", "9d", 0.5, 0, 0.5], ["B", "18h", 0.0586, 0.9414, 0.3817], ["B", "18h", 0.095, 0.905, 0.5282], ["H", "18h", 0.1, 0.9, 0.2979], ["H", "18h", 0.1623, 0.8377, 0.5498], ["Cl", "3a", 0, 0, 0]], "relaxed_in": "r²SCAN", "starting_structure": "a calculated one from the Materials Project"}, "ground_state": {"method": "r²SCAN", "program": "dft", "energy_above_hull_meV_per_atom": 0, "magnetic_order": "none"}, "run_times": {"this_property": ["r²SCAN relaxation in a fixed cell for the elastic constants, 5 runs (28 atoms, 54 k-points): from 6 s (2 steps) to 16 s (5 steps) on 16 vCPUs (AMD EPYC), summing to 57 s."]}}